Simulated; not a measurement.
{"formula": "Sr5MnN5", "space_group": "C2/m", "property": "magnetic ordering temperature, exchange couplings and magnons", "method": {"name": "r²SCAN fit to collinear orders' energies, with a classical Monte Carlo", "program": "The DFT code and UppASD 6.0.2", "known_error": "On insulators in our tests, it came within a quarter of the measured ordering temperature for 8 of 17, and was mostly too high."}, "notes": ["The couplings are from the energies of collinear orders, with the relaxed crystal held. 14 runs were made, in cells of up to 44 atoms. The k-meshes have 48 to 100 points.", "The Curie–Weiss temperature is much rougher than an ordering temperature, and can have the wrong sign where couplings compete.", "With the same couplings, quantum spins S would have mean-field and Curie–Weiss temperatures (S + 1)/S times as large as these classical ones.", "For Cr, Mn, Fe and Ni, r²SCAN's couplings are about 1.2 to 2.2 times too strong (judging by Alaei et al., arXiv:2504.15764). Classical spins order too low, which partly hides that in the temperature.", "The remaining notes are on the crystal's structure and ground state.", "r²SCAN can choose the wrong magnetic order, or give one to a crystal that really has none."], "caution": "Some of these results are doubtful; see the notes after them.", "values": {"neel_temperature_K": null}, "structure": {"cell": {"a": 9.985, "b": 11.165, "c": 8.908, "beta": 110.56}, "sites": [["Sr", "4i", 0.0741, 0, 0.1986], ["Sr", "4i", 0.3354, 0, 0.0101], ["Sr", "4i", 0.3892, 0, 0.6135], ["Sr", "8j", 0.1733, 0.2685, 0.7584], ["Mn", "4g", 0, 0.2432, 0], ["N", "4i", 0.3432, 0, 0.3152], ["N", "8j", 0.0659, 0.3322, 0.169], ["N", "8j", 0.1326, 0.1487, 0.9868]], "relaxed_in": "r²SCAN", "starting_structure": "a guess, made by putting other elements into another crystal's structure, and relaxing or resizing it with learned potentials"}, "ground_state": {"method": "r²SCAN", "program": "dft", "energy_above_hull_meV_per_atom": 0, "magnetic_order": "antiferromagnetic"}, "notes_on_the_results": {"notes": ["The fit is too poor for any of the figures below to be given as a value. Such a misfit comes from couplings of more than two spins, from orbitals that are filled differently in different orders, or from longer couplings than could be fitted.", "They are fitted to E = −Σ J e·e over pairs of unit vectors, so a positive J favours parallel spins. There are 6 couplings, out to 8.9 Å, which take in those of longer bonds. Of the couplings, 4 are too small to tell from none, and taken as none. The fit misses the energies by 3.5 meV per spin, where those energies span 31 meV per spin. The spins are Mn 1.0 μB, by the orders' net moments. In this method it is a metal, whose couplings can reach much further than these cells show, so the fit is rougher than an insulator's.", "The chief couplings in meV, each with the first atom's number of such neighbours: Mn–Mn +5.2 (2 at 4.99 Å), +13.2 (1 at 5.43 Å).", "All of one atom's couplings add up to: Mn +23.5 meV.", "In the model this order is stable against every small turn, so no spiral, canting or other order lies lower.", "In a classical Monte Carlo (UppASD) it orders at 28 K, against 91 K in mean field. In one direction its order has next to no stiffness, since its layers or chains are hardly coupled or since couplings cancel, and a lone layer or chain of such spins never quite orders. So the Monte Carlo's figure is only an estimate: the temperature at which the order spreads across the finite sample that was simulated, or across one of its layers. Whether and where the real crystal orders would depend on its anisotropy and on quantum fluctuations, which are left out. The Curie–Weiss temperature is +91 K.", "Magnons, by UppASD's linear spin-wave theory without anisotropy: their band is 94 meV wide, and a softer mode lies below the long waves, so no speed is given for them. The higher magnons would be broadened by the electrons' spin flips.", "The remaining notes are on the crystal's structure and ground state.", "Calculated moments can open a gap as narrow as this crystal's in one that is really a metal, as r²SCAN's do in TaSe₂, though a real gap may also be wider."]}, "run_times": {"this_property": ["r²SCAN single point, 14 runs (spin-polarised): from 29 s (22 atoms, 100 k-points) to 2.0 min (44 atoms, 60 k-points) on 16 vCPUs (AMD EPYC), summing to 12 min.", "UppASD, classical Heisenberg Monte Carlo temperature scan with the model's ground state and spin waves (4 spins and 6 couplings per cell, supercells of some thousands of spins): 26 s on 16 vCPUs (Intel Xeon).", "Together these used 3.4 vCPU-hours."]}}